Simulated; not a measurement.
{"formula": "CuAg9Au2", "space_group": "P-1", "property": "electric field gradients and quadrupole couplings", "method": {"name": "r²SCAN", "program": "dft", "known_error": "In our tests on 74 crystals, 83 quadrupole couplings of various elements lay typically 10% from the measured ones, and within 25% four times in five, though small ones can be far off."}, "notes": ["Spin–orbit coupling is left out, which can move the gradients at and beside Au. In our tests it moved some heavy elements' by next to nothing, and Bi's in Bi₂Se₃ by over half."], "caution": "Some of these results are doubtful; see the notes after them.", "structure": {"cell": {"a": 4.999, "b": 6.391, "c": 6.474, "alpha": 84.43, "beta": 82.21, "gamma": 82.6}, "sites": [["Cu", "1a", 0, 0, 0], ["Ag", "1h", 0.5, 0.5, 0.5], ["Ag", "2i", 0.0026, 0.3292, 0.6708], ["Ag", "2i", 0.2443, 0.2467, 0.2481], ["Ag", "2i", 0.2495, 0.9191, 0.5875], ["Ag", "2i", 0.5002, 0.1644, 0.8361], ["Au", "2i", 0.2473, 0.5951, 0.9177]], "relaxed_in": "r²SCAN", "starting_structure": "a calculated one from the Alexandria database"}, "values": {"sites": null}, "ground_state": {"method": "r²SCAN", "program": "dft", "energy_above_hull_meV_per_atom": 38, "magnetic_order": "none"}, "notes_on_the_results": {"notes": ["The gradients are for atoms at rest. Vzz is the tensor's principal value of largest size, in 10²¹ V/m², and η its asymmetry. C_Q is the size of eQVzz/h, for ¹⁹⁷Au, which has spin 3/2 and Q = +547 mb (Stone, IAEA, INDC(NDS)-0833, 2021). A site's number counts its element's sites in the structure's order. None is given as a value, since a gradient at Au didn't settle.", "The gradient at Au didn't settle, since its Vzz of about +2.03 changes by 0.62 on a coarser mesh of k-points.", "Vzz at other sites: Cu −1.14, Ag1 −2.07, Ag2 −1.61, Ag3 +2.24, Ag4 −1.71, Ag5 −1.83.", "At another element's site that isn't called unsure, a coarser mesh of k-points may change the gradient by up to a quarter, or by 0.04 × 10²¹ V/m² where it is small."]}, "run_times": {"this_property": ["r²SCAN single point with electric field gradients, 2 runs (12 atoms, 800 eV cutoff): 90 s (480 k-points) and 3.0 min (980 k-points) on 16 vCPUs (AMD EPYC)."]}}